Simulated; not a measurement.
{"material": "amorphous Si₃N₄", "defect": "interstitial Mg", "method": "These results are calculated by density functional theory, in the hybrid HSE06 unless a key names another functional. The film is modelled by 6 periodic cells, with no surface, which were chosen from 32 for a low energy, a wide gap and few dangling bonds. First learned NEP potentials quenched them from the melt at about 20 K/ps and a chosen density, with springs against gas molecules, and the learned PET-MAD-S 1.6 annealed those. r²SCAN then aged each by keeping whichever of over 100 local disturbances lowered it, and r²SCAN+rVV10 relaxed it to zero stress. Plain r²SCAN then relaxed its atoms once more. Each site is a random hollow of a cell. The film only relaxes about the defect, and isn't melted or annealed with it, so an impurity that was there during growth may be bonded otherwise. The search can move the defect by a bond or more, and to another place at each charge. Our plane-wave PAW DFT code relaxed each charge at fixed volume and spin, first in r²SCAN (500 eV) from distorted starts and from the neighbouring charges' structures, and then in HSE06 (450 eV) from the best of those, at Γ. Spin–orbit coupling and zero-point motion are left out. Charged cells have Kumagai and Oba's correction, and vertical levels that of Gake et al., both in our own code, with the film's dielectric constants from perturbation theory in r²SCAN, at Γ in one to three of its cells.", "known_error": "In our tests, mostly on vacancies, H and main-group guests in oxides and nitrides, a site's thermodynamic level in HSE06 moved by 0.05 eV in VASP at the same structures (root mean square), by 0.2 in a cell four times as large, and by 0.2 with 60% more starts, which moved a mean of six sites by 0.1. Most hardly moved, and a few by 1 eV or more. Those starts moved HSE06's vertical levels by 0.4 eV, and formation energies in both HSE06 and r²SCAN by 0.2, apart from two sites in Si₃N₄. Where we compared them, HSE06's gaps of such cells lay from about 1.5 eV under measured ones (SiO₂ and AlN) to about 1 over (Nb₂O₅), so whether a level near an edge is in a real film's gap isn't settled.", "check_against_measurements": "We found no measured level of an identified defect in an amorphous nitride. In HSE06, eleven vertical levels in amorphous oxides were 0.9 eV from measured absorption, photoemission and detrapping energies (root mean square), which misses our bar of 0.6, though an absorption also has the attraction that these leave out. The error in a change was 1.2 eV, against 2.1 for predicting none. HSE06's thermodynamic levels in two silicate glasses failed against redox potentials in melts: under 80% of pairs were in order, and changes were worse than predicting none. A melt compensates each charge and these cells don't, and the errors follow the defect's charge, by about 1 eV for each unit.", "definitions": "A level is the Fermi level at which two relaxed charges are equal in energy, whatever barrier lies between them. A vertical level keeps the atoms of its first charge, and has no attraction between electron and hole. Each method's edges are its own highest filled and lowest empty levels of the same cell with nothing added. They can be tail states, and they and the film's own traps can lie on the miscoordinated atoms that a fast quench leaves. U is the level at which a charge gains an electron less that at which it loses one. It is given only at sites where every carrier is on or beside the defect, and the spin on the Mg changes in both steps with no bond between anions made or broken, so its mean needn't be the difference of the mean levels. A carrier counts as spread if under about half of it lies in a sphere of 15 atoms' volume. So small a cell can't hold a shallow, hydrogen-like state. A state with no unpaired electron is spin-restricted. Each method has its own state of each charge, which is the lowest that it found, except that one with a spread carrier has to be 0.7 eV lower to count, and one with a carrier trapped elsewhere 0.5 eV. Charges that weren't tried can be lower, as the film itself can trap further carriers. A bond is any contact within 0.45 Å of the covalent radii's sum that no third atom bridges at over 80°. Formation energies have the Fermi level at the method's own valence edge, and exchange atoms with hcp Mg. They leave out what the glass itself gained, where undoing the defect shows a gain. If the Mg held all the change, its formal valence would be the charge. An atom's spin or share is that in its Voronoi cell.", "charges_tried": ["+2", "+1", "0"], "site": "4 of 6", "place_angstrom": [2.09, 7.07, 10.45], "the_host_cells_atoms_by_number_of_bonds_in_r2scan": {"N": {"2": 3, "3": 56, "4": 5}, "Si": {"4": 46, "5": 2}}, "structure_before_relaxing_made_from_the_r2scan_host": {"lattice_angstrom": [[10.895, -0.11, -0.23], [-0.111, 10.593, 0.037], [-0.231, 0.037, 10.568]], "positions_angstrom": {"N1": [8.18, 4.23, 0.93], "N2": [6.52, 0.1, 9.46], "N3": [7.82, 9.2, 4.79], "N4": [3.16, 2.53, 0.58], "N5": [0.16, 4.86, 8.09], "N6": [5.73, 0.32, 6.84], "N7": [5.23, 3.56, 2.25], "N8": [5.9, 0.13, 4.06], "N9": [1.57, 10.33, 7.78], "N10": [7.11, 6.58, 0.59], "N11": [5.29, 4.15, 7.15], "N12": [2.09, 9.65, 10.44], "N13": [7.27, 9.54, 2.02], "N14": [4.32, 7.58, 6.56], "N15": [3.23, 3.65, 5.17], "N16": [2.48, 4.24, 2.72], "N17": [7.47, 2.34, 8.16], "N18": [1.25, 0.19, 2.22], "N19": [9.86, 2.35, 6.88], "N20": [9.54, 6.27, 9.98], "N21": [8.59, 1.46, 0.4], "N22": [4.88, 6.47, 9.06], "N23": [1.02, 7.09, 6.51], "N24": [9.58, 3.28, 4.01], "N25": [4.81, 5.26, 4.49], "N26": [6.9, 1.74, 2.34], "N27": [1.92, 1.7, 6.45], "N28": [6.91, 8.38, 7.76], "N29": [8.71, 10.39, 7.96], "N30": [4.51, 9.2, 8.72], "N31": [4.66, 8.19, 0.63], "N32": [4.71, 6.1, 1.79], "N33": [8.92, 7.16, 2.11], "N34": [7.29, 5.13, 8.63], "N35": [2.18, 9.92, 4.8], "N36": [9.76, 3.53, 9.56], "N37": [10.87, 2.75, 1.55], "N38": [7.17, 5.26, 3.31], "N39": [8.37, 8.78, 10.25], "N40": [5.85, 2.62, 10.38], "N41": [7.79, 4.11, 5.99], "N42": [1.22, 1.8, 4.05], "N43": [1.27, 2.48, 8.97], "N44": [5.33, 8.03, 3.6], "N45": [9.33, 7.93, 6.5], "N46": [3.6, 4.05, 9.38], "N47": [-0.28, 8.82, 8.97], "N48": [2.66, 8.55, 2.48], "N49": [1.31, 4.8, 0.21], "N50": [10.42, 10.21, 5.78], "N51": [2.99, 6.85, 4.39], "N52": [9.47, 0.51, 3.03], "N53": [5.72, 2.46, 4.88], "N54": [2.82, 5.52, 7.28], "N55": [0.02, 5.5, 2.73], "N56": [2.38, 7.81, 8.79], "N57": [3.78, 1.49, 3.0], "N58": [8.13, 1.24, 5.53], "N59": [3.88, 1.31, 8.79], "N60": [9.49, 5.95, 4.81], "N61": [0.95, 4.51, 5.32], "N62": [0.29, 7.95, 4.06], "N63": [0.25, 8.2, 1.18], "N64": [6.75, 6.78, 5.57], "Si65": [7.53, 9.54, 8.91], "Si66": [2.08, 3.61, 10.06], "Si67": [6.29, 0.96, 5.51], "Si68": [5.5, 5.11, 2.94], "Si69": [5.27, 7.87, 7.98], "Si70": [10.62, 7.15, 2.35], "Si71": [8.03, 5.71, 1.96], "Si72": [4.94, 7.01, 5.02], "Si73": [5.34, 6.65, 0.23], "Si74": [1.35, 0.1, 6.06], "Si75": [7.65, 8.09, 6.18], "Si76": [7.79, 5.53, 4.99], "Si77": [4.2, 5.05, 8.19], "Si78": [5.13, 0.16, 8.33], "Si79": [10.46, 7.28, 5.35], "Si80": [6.63, 3.06, 1.33], "Si81": [-0.21, 3.17, 8.38], "Si82": [4.85, 3.74, 5.55], "Si83": [8.1, 0.59, 1.91], "Si84": [1.75, 2.88, 5.28], "Si85": [2.38, 0.58, 3.5], "Si86": [2.02, 8.28, 4.08], "Si87": [7.11, 1.65, 9.69], "Si88": [3.44, 8.7, 9.91], "Si89": [10.62, 5.05, 9.49], "Si90": [6.99, 3.97, 7.55], "Si91": [8.9, 2.9, 5.45], "Si92": [9.89, 9.35, 7.28], "Si93": [9.53, 2.9, 0.5], "Si94": [7.93, 5.56, 10.0], "Si95": [7.91, 8.21, 1.15], "Si96": [9.12, -0.08, 4.68], "Si97": [0.98, 4.37, 1.87], "Si98": [1.35, 9.15, 8.96], "Si99": [4.19, 7.75, 2.26], "Si100": [2.68, 7.22, 7.19], "Si101": [3.54, 2.98, 2.14], "Si102": [11.0, 1.32, 2.58], "Si103": [2.93, 5.1, 4.26], "Si104": [5.48, 1.63, 3.37], "Si105": [6.51, 9.3, 3.63], "Si106": [1.56, 9.36, 1.39], "Si107": [1.18, 5.39, 6.84], "Si108": [2.27, 1.35, 8.1], "Si109": [10.42, 4.69, 4.07], "Si110": [8.53, 1.32, 7.27], "Si111": [9.9, 7.98, 10.1], "Si112": [4.21, 2.55, 9.93], "Mg113": [2.09, 7.07, 10.45]}}, "gap_in_hse06_ev": 4.14, "gap_in_r2scan_ev": 3.26, "levels": [{"charges": "+2/+1", "above_valence_edge_in_hse06_ev": 1.72, "below_conduction_edge_in_hse06_ev": 2.42, "above_valence_edge_in_r2scan_ev": 1.03, "notes_on_hse06": ["Here a carrier lies mainly on the film's atoms beyond the defect's first neighbours at charge +1, in a trap that the film has anyway or that the defect made."]}, {"charges": "+1/0", "above_valence_edge_in_hse06_ev": 2.82, "below_conduction_edge_in_hse06_ev": 1.31, "above_valence_edge_in_r2scan_ev": 2.26, "notes_on_hse06": ["Here a carrier lies mainly on the film's atoms beyond the defect's first neighbours at charge +1 and 0, in a trap that the film has anyway or that the defect made."]}], "gained_by_the_glass_itself_in_hse06_ev": 0.4, "gained_by_the_glass_itself_in_r2scan_ev": 0.51, "states_in_hse06": [{"charge": "+2", "unpaired_electrons": 0, "lowest_of_the_charges_tried_at_fermi_levels": "below 1.72 eV", "formation_energy_in_r2scan_ev": -2.14, "correction_included_in_hse06_ev": 1.08, "bonds_of_the_added_Mg": "N at 2.05, N at 2.08, N at 2.19, N at 2.35, N at 2.47 Å", "unpaired_electrons_tried_in_either_method": [0], "starts": {"HSE06": 1, "r²SCAN": 10}, "largest_force_ev_per_angstrom": 0.023, "relaxed_positions_of_atoms_that_moved_over_0.15_angstrom": {"N5": [0.3, 4.86, 8.16], "N6": [5.6, 0.33, 6.77], "N7": [5.19, 3.67, 2.13], "N9": [1.66, 10.06, 7.81], "N10": [7.01, 6.76, 0.77], "N14": [4.43, 7.58, 6.42], "N20": [9.75, 6.28, 9.87], "N27": [1.89, 1.58, 6.55], "N30": [4.26, 9.18, 8.64], "N31": [4.82, 8.46, 0.73], "N32": [4.53, 6.22, 1.66], "N36": [9.6, 3.54, 9.6], "N43": [1.12, 2.34, 9.04], "N47": [-0.32, 8.96, 9.04], "N51": [2.77, 6.83, 4.5], "N54": [2.88, 5.57, 7.13], "N56": [1.61, 7.13, 9.44], "Si66": [1.97, 3.43, 10.05], "Si71": [7.96, 5.74, 1.81], "Si72": [5.26, 6.97, 5.0], "Si73": [5.47, 6.87, 0.23], "Si81": [-0.28, 3.26, 8.48], "Si88": [3.69, 9.32, 10.18], "Si89": [11.32, 5.8, 9.34], "Si94": [8.6, 4.98, 9.64], "Si98": [1.35, 8.8, 9.03], "Si100": [2.81, 7.01, 6.23], "Si103": [2.81, 5.0, 4.3], "Si108": [2.16, 1.17, 8.19], "Mg113": [2.85, 5.97, 10.6]}}, {"charge": "+1", "unpaired_electrons": 1, "carriers": "some trapped elsewhere in the film", "lowest_of_the_charges_tried_at_fermi_levels": "above 1.72 eV and below 2.82 eV", "formation_energy_in_r2scan_ev": -1.12, "correction_included_in_hse06_ev": 0.44, "bonds_of_the_added_Mg": "N at 2.02, N at 2.11, N at 2.21, N at 2.38, N at 2.46 Å", "atoms_with_most_spin": [{"atom": "Si88", "spin": 0.62, "from_the_added_atom_angstrom": 3.8, "bonds": "N at 1.71, N at 1.73, N at 1.75 Å"}], "unpaired_electrons_tried_in_either_method": [1], "starts": {"HSE06": 2, "r²SCAN": 21}, "largest_force_ev_per_angstrom": 0.007, "relaxed_positions_of_atoms_that_moved_over_0.15_angstrom": {"N9": [1.68, 10.08, 7.81], "N10": [7.01, 6.75, 0.76], "N14": [4.41, 7.6, 6.44], "N20": [9.75, 6.28, 9.87], "N30": [4.25, 9.22, 8.72], "N31": [4.78, 8.38, 0.72], "N32": [4.53, 6.18, 1.68], "N36": [9.6, 3.55, 9.61], "N43": [1.13, 2.37, 9.03], "N47": [-0.28, 8.96, 9.04], "N51": [2.77, 6.83, 4.51], "N54": [2.88, 5.57, 7.13], "N56": [1.61, 7.12, 9.41], "Si66": [1.99, 3.45, 10.05], "Si69": [5.11, 7.93, 8.01], "Si71": [7.95, 5.74, 1.81], "Si72": [5.25, 6.98, 5.02], "Si73": [5.45, 6.87, 0.23], "Si74": [1.37, -0.04, 6.12], "Si81": [-0.28, 3.26, 8.49], "Si88": [3.82, 9.65, 10.36], "Si89": [11.32, 5.81, 9.33], "Si94": [8.61, 4.99, 9.64], "Si98": [1.41, 8.82, 9.07], "Si100": [2.8, 7.01, 6.24], "Si103": [2.81, 5.0, 4.3], "Si108": [2.17, 1.19, 8.17], "Mg113": [2.85, 6.04, 10.6]}}, {"charge": "0", "unpaired_electrons": 0, "carriers": "some trapped elsewhere in the film", "lowest_of_the_charges_tried_at_fermi_levels": "above 2.82 eV", "formation_energy_in_r2scan_ev": 1.14, "bonds_of_the_added_Mg": "N at 2.01, N at 2.13, N at 2.22, N at 2.43, N at 2.46 Å", "trapped_pairs": [{"what": "a pair of electrons", "mainly_on": [{"atom": "Si88", "share": 0.52, "from_the_added_atom_angstrom": 3.9, "bonds": "N at 1.77, N at 1.82, N at 1.89 Å"}]}], "other_minima": [{"uncorrected_energy_over_this_in_hse06_ev": 0.07, "unpaired_electrons": 0}], "unpaired_electrons_tried_in_either_method": [0, 2], "starts": {"HSE06": 2, "r²SCAN": 34}, "largest_force_ev_per_angstrom": 0.007, "relaxed_positions_of_atoms_that_moved_over_0.15_angstrom": {"N9": [1.68, 10.1, 7.8], "N10": [7.01, 6.75, 0.75], "N20": [9.76, 6.29, 9.87], "N27": [1.82, 1.59, 6.51], "N30": [4.24, 9.24, 8.78], "N31": [4.73, 8.35, 0.7], "N32": [4.54, 6.16, 1.7], "N36": [9.61, 3.55, 9.61], "N43": [1.14, 2.39, 9.02], "N47": [-0.25, 8.96, 9.04], "N51": [2.77, 6.82, 4.52], "N54": [2.88, 5.56, 7.14], "N56": [1.61, 7.12, 9.4], "N59": [3.82, 1.4, 8.66], "Si66": [2.01, 3.47, 10.05], "Si69": [5.08, 7.96, 8.04], "Si71": [7.95, 5.74, 1.81], "Si72": [5.24, 6.99, 5.03], "Si73": [5.44, 6.88, 0.23], "Si74": [1.37, -0.04, 6.12], "Si81": [-0.27, 3.27, 8.49], "Si88": [3.9, 9.88, 10.52], "Si89": [11.33, 5.82, 9.32], "Si94": [8.62, 5.0, 9.63], "Si98": [1.46, 8.85, 9.1], "Si100": [2.81, 7.01, 6.26], "Si103": [2.82, 5.01, 4.3], "Si108": [2.18, 1.21, 8.14], "Mg113": [2.85, 6.09, 10.6]}}]}